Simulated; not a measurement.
{"material": "Fm-3m TiN(100) on Ia-3 AgSbF₆(100)", "family": "metals on semiconductors and insulators", "design": {"substrate": "AgSbF6", "film": "TiN", "fit": 1}, "method": "One abrupt interface between two stoichiometric slabs in vacuum, at 0 K, with the film strained to the substrate. Indices are on the axes of each space group's standard setting. Each crystal was relaxed beforehand in r²SCAN+rVV10 in VASP. The learned potential PET-MAD ranked its faces and endings, and with D3 chose the arrangement, and but for magnetic metals and some other magnets set the film's thinning and inner displacements and each slab's far face, which DFT holds as they are. r²SCAN+rVV10 in our DFT code (PAW, 480 eV, dipole correction) relaxed up to 6 Å on each side of the interface, and the same atoms of each slab alone, for up to three pairs of endings. The values are those of the pair with the highest work of separation less the cost of its two cuts, which is the potential's less what the bare slabs gain in DFT. Band edges are those of the unstrained bulk crystals in HSE06, plus any spin–orbit shift from r²SCAN in VASP, lined up by the atoms' potentials in each slab's middle, and followed to the interface along any field there.", "check_against_measurements": {"summary": "The barriers were compared with published measurements on 249 pairs, whatever face was measured and with a pair's two barriers related by its measured gap, and were 0.45 eV off for electrons and 0.53 for holes (root mean square), with the largest misses on wide gaps. Their differences between two substrates under one metal beat predicting none, though for electrons only narrowly without the gaps of over 5 eV, but those between two metals on one substrate didn't: they were 0.44 eV off against 0.38, though 70% of those measured at 0.2 eV or more had the right sign. The works were compared with those of 62 pairs, mostly from liquid drops on ceramics or glass and then raised by 28% (the median by which the solid metals' calculated surface energies exceed their liquids' measured surface tensions), and were 0.76 J/m² too high on average, most of all on nitrides, SiC and diamond, and their differences were worse than predicting none (1.04 against 0.54 J/m²). The dipole is unchecked. Where two metals' barriers were calculated to differ by 0.65 eV or more, the measured difference was typically a third of that, so a ranking of metals is the calculation's, and may not hold in real contacts. The 25 electron barriers that were calculated at 0.6 eV or less, with 1.5 eV or more for holes, were 0.5 eV too low on average. About a fifth of the library was added after this comparison: most of its magnets, ordered alloys and semimetals, every crystal of over 24 atoms, and those with Pr, Nd or a noble gas. Eleven electron barriers with those metals, seven of them Cr's, were then 0.77 eV off, or 0.43 without Cr on BN, which was 2.2 eV too low. Three more were stopped unfinished.", "properties": {"electron barrier": {"bar": "missed, with an error in a change of substrate of 0.63 eV, against a bar of 0.40 and 1.31 for predicting no change", "least_change_taken_as_resolved": "0.65 eV"}, "hole barrier": {"bar": "missed, with an error in a change of substrate of 0.80 eV, against a bar of 0.40 and 1.71 for predicting no change", "least_change_taken_as_resolved": "0.8 eV"}}, "failed": {"a barrier's change between two metals on one substrate": "an error of 0.44 eV, against a bar of 0.40 and 0.38 for predicting no change", "work of separation": "an error in a change of 1.04 J/m², against a bar of 0.45 and 0.54 for predicting no change"}}, "known_limit": "Against measurements of liquid metals on crystals with a gap, this method's works of separation did worse than predicting no change. They are those of ideal, clean faces, and can be many times the measured ones, above all on diamond, SiC and nitrides.", "warnings": ["Only those faces of AgSbF₆ that have small cells were tried, so it may have one of lower energy.", "Nothing tests how far the two crystals would react in time, or whether this interface could be grown. Other faces, endings or oxygen contents can give very different values."], "caution": "Some of these results are doubtful; see the notes after them.", "substrate": {"formula": "AgSbF6", "space_group": "Ia-3", "lattice_lengths_A": [9.587, 9.587, 9.587], "face": "(100)", "cells_in_the_ending": 1, "outer_planes_before_relaxing": "Ag₂, F₄ at 1.0 Å, F₄ at 1.3 Å, F₄ at 1.8 Å (the cut goes through a plane of Ag₄, and leaves it partly filled, with Ag₂)", "on_the_relaxed_bare_face": "each element's outermost atom lies at a depth of 0.0 Å for F, 0.0 Å for Ag and 1.4 Å for Sb", "hse06_gap_eV": 3.34, "r2scan_rvv10_gap_without_spin_orbit_coupling_eV": 2.0, "spin_orbit_coupling_included": true, "bare_ionisation_energy_eV": 8.31, "bare_electron_affinity_eV": 4.97}, "film": {"formula": "TiN", "space_group": "Fm-3m", "lattice_lengths_A": [4.233, 4.233, 4.233], "face": "(100)", "cells_in_the_ending": 1, "outer_planes_before_relaxing": "TiN, TiN at 2.1 Å", "on_the_relaxed_bare_face": "each element's outermost atom lies at a depth of 0.0 Å for N and 0.2 Å for Ti", "note": "The lattice lengths are the unstrained crystal's, and the bare levels the strained film's.", "bare_work_function_eV": 2.88}, "fit": "10 cells of TiN(100) on 1 of AgSbF₆(100), with [021] along [001], in 91.9 Å² and 248 atoms; the film is strained by +1.3% and +1.3% in the plane and −0.3% along its normal", "values": {"electron_barrier_eV": 0.1, "hole_barrier_eV": 3.23, "work_of_separation_J_per_m2": 2.09, "shortest_distance_across_A": 1.84, "interface_dipole_eV": -2.2}, "standard_errors": {"electron_barrier_eV": 0.2, "hole_barrier_eV": 0.2, "interface_dipole_eV": 0.2}, "definitions": {"electron_barrier_eV": "The substrate's conduction edge less the Fermi level.", "hole_barrier_eV": "The Fermi level less the substrate's valence edge.", "work_of_separation_J_per_m2": "The energy to part the interface into two relaxed slabs, with the film still strained.", "shortest_distance_across_A": "The shortest distance between an atom of the substrate and one of the film.", "interface_dipole_eV": "How far joining raises the film's levels against the substrate's, from where a common vacuum level puts them.", "standard_errors": "Rough allowances for tied endings, a field in a slab, charge in r²SCAN's bands or a semimetal's gap on the k-mesh. They aren't statistical, and leave out the method's own error."}, "search": ["the learned potential PET-MAD, with D3's dispersion, relaxed 32 placings, and has a work of separation of 2.10 J/m² for this one", "AgSbF₆ ends, before relaxing and in one cell of its face, in Ag₂, F₄ at 1.0 Å, F₄ at 1.3 Å, F₄ at 1.8 Å (the cut goes through a plane of Ag₄, and leaves it partly filled, with Ag₂)", "TiN ends, before relaxing and in one cell of its face, in TiN, TiN at 2.1 Å"], "other_endings": [], "bonding": "shortest distance across 1.84 Å (Ti–F, the film's atom first); contacts within 1.17 times their covalent radii and 0.7 Å of both atoms' shortest: Ti–F 8.7 per nm² at 1.84–2.23 Å, N–Ag 2.2 per nm² at 2.32–2.47 Å, Ti–Ag 2.2 per nm² at 2.79–3.02 Å", "structure": {"cell_A": [[9.587, 0.0, 0.0], [0.0, 9.587, 0.0], [0.0, 0.0, 44.8]], "symbols": "Ag Ag F F F F F F F F F F F F Sb Sb Sb Sb F F F F F F F F F F F F Ag Ag Ag Ag F F F F F F F F F F F F Sb Sb Sb Sb F F F F F F F F F F F F Ag Ag Ag Ag F F F F F F F F F F F F Sb Sb Sb Sb F F F F F F F F F F F F Ag Ag Ag Ag F F F F F F F F F F F F Sb Sb Sb Sb F F F F F F F F F F F F Ag Ag Ti N Ti N Ti N Ti N Ti N Ti N Ti N Ti N Ti N Ti N Ti N Ti N Ti N Ti N Ti N Ti N Ti N Ti N Ti N Ti N Ti N Ti N Ti N Ti N Ti N Ti N Ti N Ti N Ti N Ti N Ti N Ti N Ti N Ti N Ti N Ti N Ti N Ti N Ti N Ti N Ti N Ti N Ti N Ti N Ti N Ti N Ti N Ti N Ti N Ti N Ti N Ti N Ti N Ti N Ti N Ti N Ti N Ti N Ti N Ti N", "substrate_atoms": 128, "positions_from_the_learned_potential_A": [[7.29, 6.81, 7.26], [7.08, 2.76, 7.23], [8.57, 4.52, 7.19], [3.6, 0.52, 7.27], [5.8, 5.05, 7.18], [1.2, 9.05, 7.27], [0.63, 6.43, 7.67], [9.16, 1.59, 7.5], [5.22, 7.99, 7.48], [4.16, 3.14, 7.68], [1.48, 3.79, 8.0], [3.31, 5.79, 8.01], [8.22, 8.74, 7.9], [6.16, 0.84, 7.9], [0.16, 4.93, 8.69], [4.63, 4.65, 8.68], [0.11, 0.15, 8.62], [4.69, 9.43, 8.62], [8.26, 5.94, 9.39], [6.13, 3.64, 9.37], [1.5, 1.18, 9.39], [3.3, 8.4, 9.39], [9.0, 3.46, 9.66], [0.47, 8.28, 9.8], [4.33, 1.3, 9.8], [5.38, 6.12, 9.65], [1.2, 5.43, 10.2], [5.91, 8.8, 9.95], [3.61, 4.16, 10.2], [8.48, 0.79, 9.96], [2.61, 2.21, 11.25], [2.18, 7.37, 11.25], [7.02, 7.06, 11.2], [7.35, 2.51, 11.2], [3.7, 9.0, 12.1], [8.49, 5.38, 12.1], [1.09, 0.59, 12.1], [5.89, 4.21, 12.1], [5.38, 1.44, 12.45], [4.21, 6.24, 12.45], [0.59, 3.35, 12.45], [9.0, 8.15, 12.45], [6.24, 8.49, 12.96], [8.15, 1.09, 12.96], [3.35, 3.7, 12.96], [1.44, 5.89, 12.96], [4.79, 0.0, 13.55], [0.0, 0.0, 13.55], [4.79, 4.79, 13.55], [0.0, 4.79, 13.55], [3.35, 1.09, 14.13], [1.44, 8.49, 14.13], [6.24, 5.89, 14.13], [8.15, 3.7, 14.13], [4.21, 8.15, 14.64], [5.38, 3.35, 14.64], [9.0, 6.24, 14.64], [0.59, 1.44, 14.64], [5.89, 0.59, 14.99], [1.09, 4.21, 14.99], [8.49, 9.0, 14.99], [3.7, 5.38, 14.99], [7.19, 7.19, 15.94], [7.19, 2.4, 15.94], [2.4, 2.4, 15.94], [2.4, 7.19, 15.94], [8.49, 4.21, 16.9], [3.7, 0.59, 16.9], [5.89, 5.38, 16.9], [1.09, 9.0, 16.9], [0.59, 6.24, 17.25], [9.0, 1.44, 17.25], [5.38, 8.15, 17.25], [4.21, 3.35, 17.25], [1.44, 3.7, 17.75], [3.35, 5.89, 17.75], [8.15, 8.49, 17.75], [6.24, 1.09, 17.75], [0.0, 4.79, 18.34], [4.79, 4.79, 18.34], [0.0, 0.0, 18.34], [4.79, 0.0, 18.34], [8.15, 5.89, 18.93], [6.24, 3.7, 18.93], [1.44, 1.09, 18.93], [3.35, 8.49, 18.93], [9.0, 3.35, 19.43], [0.59, 8.15, 19.43], [4.21, 1.44, 19.43], [5.38, 6.24, 19.43], [1.09, 5.38, 19.78], [5.89, 9.0, 19.78], [3.7, 4.21, 19.78], [8.49, 0.59, 19.78], [2.03, 2.74, 20.57], [2.78, 6.87, 20.58], [7.62, 7.59, 20.43], [6.84, 2.04, 20.45], [3.79, 8.79, 21.86], [8.12, 5.66, 21.69], [1.08, 0.73, 21.69], [5.95, 3.91, 21.48], [5.62, 1.17, 22.49], [4.32, 6.0, 22.3], [0.39, 3.67, 22.15], [8.88, 8.39, 22.54], [6.32, 8.12, 22.59], [8.19, 1.41, 22.6], [3.7, 3.51, 22.81], [1.11, 6.15, 22.6], [4.95, 9.2, 23.3], [0.05, 0.39, 23.24], [5.31, 4.58, 23.18], [9.17, 5.07, 23.22], [3.58, 0.67, 24.07], [1.46, 8.94, 23.95], [6.86, 6.26, 25.12], [7.86, 3.32, 25.12], [4.27, 7.73, 24.32], [5.16, 2.52, 25.14], [9.56, 7.11, 25.15], [0.8, 1.92, 24.08], [6.02, 9.42, 24.94], [1.14, 4.48, 25.11], [8.71, 0.23, 24.97], [3.95, 5.15, 25.12], [2.78, 2.74, 24.8], [2.24, 6.76, 24.58], [4.97, 7.19, 37.45], [5.93, 9.11, 37.62], [5.93, 9.11, 35.46], [4.97, 7.19, 35.48], [4.97, 7.19, 33.39], [5.93, 9.11, 33.36], [5.92, 9.11, 31.25], [4.97, 7.19, 31.29], [4.98, 7.18, 29.19], [5.93, 9.11, 29.14], [5.92, 9.12, 27.09], [4.95, 7.2, 27.09], [5.93, 4.32, 37.45], [6.89, 6.24, 37.62], [6.89, 6.23, 35.46], [5.93, 4.32, 35.48], [5.93, 4.32, 33.39], [6.89, 6.23, 33.36], [6.88, 6.24, 31.27], [5.93, 4.32, 31.29], [5.94, 4.32, 29.18], [6.89, 6.23, 29.15], [6.89, 6.24, 26.95], [5.93, 4.33, 27.12], [6.89, 1.44, 37.45], [7.85, 3.36, 37.62], [7.85, 3.36, 35.46], [6.89, 1.44, 35.48], [6.89, 1.44, 33.39], [7.85, 3.36, 33.36], [7.84, 3.35, 31.27], [6.89, 1.44, 31.29], [6.89, 1.45, 29.18], [7.84, 3.36, 29.15], [7.84, 3.35, 26.95], [6.9, 1.44, 27.11], [2.1, 6.23, 37.45], [3.06, 8.15, 37.62], [3.05, 8.15, 35.46], [2.09, 6.23, 35.48], [2.09, 6.24, 33.39], [3.05, 8.15, 33.36], [3.05, 8.15, 31.25], [2.09, 6.23, 31.29], [2.08, 6.22, 29.19], [3.05, 8.15, 29.16], [3.06, 8.17, 27.21], [2.1, 6.26, 27.09], [3.05, 3.36, 37.45], [4.01, 5.28, 37.62], [4.01, 5.27, 35.46], [3.05, 3.36, 35.48], [3.05, 3.36, 33.39], [4.01, 5.28, 33.36], [4.01, 5.28, 31.26], [3.05, 3.36, 31.29], [3.06, 3.36, 29.19], [4.01, 5.27, 29.14], [4.03, 5.29, 27.07], [3.05, 3.34, 27.1], [4.01, 0.48, 37.45], [4.97, 2.4, 37.62], [4.97, 2.4, 35.46], [4.01, 0.48, 35.48], [4.01, 0.48, 33.39], [4.97, 2.4, 33.36], [4.97, 2.4, 31.26], [4.01, 0.48, 31.29], [4.03, 0.49, 29.19], [4.98, 2.4, 29.14], [5.01, 2.39, 27.01], [4.0, 0.47, 27.07], [8.81, 5.27, 37.45], [0.18, 7.19, 37.62], [0.18, 7.19, 35.46], [8.81, 5.28, 35.48], [8.8, 5.28, 33.39], [0.18, 7.19, 33.36], [0.17, 7.19, 31.26], [8.8, 5.27, 31.29], [8.79, 5.27, 29.18], [0.16, 7.19, 29.14], [0.14, 7.21, 27.02], [8.8, 5.26, 27.12], [0.18, 2.4, 37.45], [1.14, 4.32, 37.62], [1.13, 4.32, 35.46], [0.18, 2.4, 35.48], [0.17, 2.4, 33.39], [1.14, 4.32, 33.36], [1.13, 4.32, 31.26], [0.17, 2.4, 31.29], [0.16, 2.41, 29.18], [1.13, 4.32, 29.14], [1.1, 4.31, 27.06], [0.19, 2.39, 27.08], [1.14, 9.11, 37.45], [2.1, 1.44, 37.62], [2.09, 1.44, 35.46], [1.14, 9.11, 35.48], [1.13, 9.11, 33.39], [2.09, 1.44, 33.36], [2.09, 1.44, 31.26], [1.13, 9.11, 31.29], [1.11, 9.09, 29.19], [2.09, 1.44, 29.17], [2.09, 1.4, 27.22], [1.15, 9.12, 27.07], [7.85, 8.15, 37.45], [8.81, 0.48, 37.62], [8.8, 0.48, 35.46], [7.85, 8.15, 35.48], [7.84, 8.15, 33.39], [8.81, 0.48, 33.36], [8.8, 0.48, 31.25], [7.84, 8.15, 31.29], [7.83, 8.14, 29.18], [8.8, 0.48, 29.14], [8.81, 0.48, 27.1], [7.83, 8.16, 27.11]], "relaxed_positions_A": [[7.29, 6.81, 7.26], [7.08, 2.76, 7.23], [8.57, 4.52, 7.19], [3.6, 0.52, 7.27], [5.8, 5.05, 7.18], [1.2, 9.05, 7.27], [0.63, 6.43, 7.67], [9.16, 1.59, 7.5], [5.22, 7.99, 7.48], [4.16, 3.14, 7.68], [1.48, 3.79, 8.0], [3.31, 5.79, 8.01], [8.22, 8.74, 7.9], [6.16, 0.84, 7.9], [0.16, 4.93, 8.69], [4.63, 4.65, 8.68], [0.11, 0.15, 8.62], [4.69, 9.43, 8.62], [8.26, 5.94, 9.39], [6.13, 3.64, 9.37], [1.5, 1.18, 9.39], [3.3, 8.4, 9.39], [9.0, 3.46, 9.66], [0.47, 8.28, 9.8], [4.33, 1.3, 9.8], [5.38, 6.12, 9.65], [1.2, 5.43, 10.2], [5.91, 8.8, 9.95], [3.61, 4.16, 10.2], [8.48, 0.79, 9.96], [2.61, 2.21, 11.25], [2.18, 7.37, 11.25], [7.02, 7.06, 11.2], [7.35, 2.51, 11.2], [3.7, 9.0, 12.1], [8.49, 5.38, 12.1], [1.09, 0.59, 12.1], [5.89, 4.21, 12.1], [5.38, 1.44, 12.45], [4.21, 6.24, 12.45], [0.59, 3.35, 12.45], [9.0, 8.15, 12.45], [6.24, 8.49, 12.96], [8.15, 1.09, 12.96], [3.35, 3.7, 12.96], [1.44, 5.89, 12.96], [4.79, 0.0, 13.55], [0.0, 0.0, 13.55], [4.79, 4.79, 13.55], [0.0, 4.79, 13.55], [3.35, 1.09, 14.13], [1.44, 8.49, 14.13], [6.24, 5.89, 14.13], [8.15, 3.7, 14.13], [4.21, 8.15, 14.64], [5.38, 3.35, 14.64], [9.0, 6.24, 14.64], [0.59, 1.44, 14.64], [5.89, 0.59, 14.99], [1.09, 4.21, 14.99], [8.49, 9.0, 14.99], [3.7, 5.38, 14.99], [7.19, 7.19, 15.94], [7.19, 2.4, 15.94], [2.4, 2.4, 15.94], [2.4, 7.19, 15.94], [8.49, 4.21, 16.9], [3.7, 0.59, 16.9], [5.89, 5.38, 16.9], [1.09, 9.0, 16.9], [0.59, 6.24, 17.25], [9.0, 1.44, 17.25], [5.38, 8.15, 17.25], [4.21, 3.35, 17.25], [1.44, 3.7, 17.75], [3.35, 5.89, 17.75], [8.15, 8.49, 17.75], [6.24, 1.09, 17.75], [0.0, 4.79, 18.34], [4.79, 4.79, 18.34], [0.0, 0.0, 18.34], [4.79, 0.0, 18.34], [8.15, 5.89, 18.93], [6.24, 3.7, 18.93], [1.44, 1.09, 18.93], [3.35, 8.49, 18.93], [9.0, 3.35, 19.43], [0.59, 8.15, 19.43], [4.21, 1.44, 19.43], [5.38, 6.24, 19.43], [1.09, 5.38, 19.78], [5.89, 9.0, 19.78], [3.7, 4.21, 19.78], [8.49, 0.59, 19.78], [2.05, 2.77, 20.7], [2.78, 6.84, 20.7], [7.58, 7.55, 20.51], [6.91, 2.1, 20.53], [3.79, 8.77, 21.86], [8.17, 5.63, 21.67], [1.09, 0.74, 21.7], [5.89, 3.92, 21.47], [5.61, 1.14, 22.43], [4.34, 5.98, 22.37], [0.39, 3.67, 22.23], [8.9, 8.41, 22.48], [6.29, 8.11, 22.59], [8.21, 1.4, 22.59], [3.68, 3.5, 22.82], [1.12, 6.15, 22.61], [4.94, 9.21, 23.31], [0.05, 0.37, 23.25], [5.3, 4.53, 23.25], [9.17, 5.1, 23.29], [3.56, 0.7, 24.01], [1.47, 8.91, 23.91], [6.83, 6.26, 25.09], [7.88, 3.33, 25.09], [4.24, 7.78, 24.35], [5.16, 2.52, 25.1], [9.55, 7.11, 25.11], [0.81, 1.88, 24.1], [6.02, 9.45, 24.9], [1.09, 4.47, 25.03], [8.69, 0.19, 24.93], [4.0, 5.14, 25.05], [2.77, 2.77, 24.86], [2.25, 6.72, 24.65], [4.97, 7.19, 37.43], [5.93, 9.11, 37.6], [5.92, 9.11, 35.44], [4.97, 7.19, 35.46], [4.96, 7.19, 33.37], [5.93, 9.11, 33.34], [5.92, 9.11, 31.21], [4.97, 7.19, 31.28], [4.99, 7.16, 29.17], [5.93, 9.11, 29.11], [5.92, 9.1, 27.1], [4.95, 7.21, 27.08], [5.93, 4.32, 37.43], [6.89, 6.24, 37.6], [6.88, 6.23, 35.44], [5.93, 4.32, 35.46], [5.92, 4.32, 33.37], [6.88, 6.23, 33.34], [6.89, 6.23, 31.25], [5.93, 4.32, 31.28], [5.94, 4.3, 29.17], [6.88, 6.23, 29.11], [6.89, 6.23, 26.92], [5.94, 4.33, 27.1], [6.89, 1.44, 37.43], [7.85, 3.36, 37.6], [7.84, 3.36, 35.44], [6.88, 1.44, 35.46], [6.88, 1.44, 33.37], [7.84, 3.36, 33.34], [7.84, 3.36, 31.24], [6.88, 1.44, 31.28], [6.9, 1.46, 29.17], [7.85, 3.36, 29.11], [7.84, 3.36, 26.92], [6.89, 1.44, 27.1], [2.09, 6.23, 37.43], [3.05, 8.15, 37.6], [3.05, 8.15, 35.44], [2.09, 6.23, 35.46], [2.09, 6.23, 33.37], [3.05, 8.15, 33.34], [3.05, 8.16, 31.22], [2.09, 6.23, 31.27], [2.07, 6.21, 29.15], [3.05, 8.15, 29.13], [3.06, 8.16, 27.17], [2.09, 6.25, 27.07], [3.05, 3.36, 37.43], [4.01, 5.28, 37.6], [4.01, 5.27, 35.44], [3.05, 3.36, 35.46], [3.05, 3.36, 33.37], [4.01, 5.28, 33.34], [4.01, 5.28, 31.22], [3.05, 3.36, 31.27], [3.07, 3.38, 29.15], [4.01, 5.28, 29.11], [4.05, 5.28, 27.07], [3.05, 3.36, 27.09], [4.01, 0.48, 37.43], [4.97, 2.4, 37.6], [4.97, 2.4, 35.44], [4.01, 0.48, 35.46], [4.01, 0.48, 33.37], [4.97, 2.4, 33.34], [4.96, 2.4, 31.23], [4.01, 0.48, 31.28], [4.04, 0.51, 29.17], [4.97, 2.4, 29.11], [5.04, 2.38, 27.0], [4.0, 0.47, 27.06], [8.8, 5.27, 37.43], [0.18, 7.19, 37.6], [0.17, 7.19, 35.44], [8.8, 5.28, 35.46], [8.8, 5.28, 33.37], [0.17, 7.19, 33.34], [0.18, 7.2, 31.23], [8.8, 5.28, 31.28], [8.78, 5.29, 29.16], [0.16, 7.19, 29.11], [0.11, 7.23, 27.01], [8.79, 5.27, 27.1], [0.17, 2.4, 37.43], [1.13, 4.32, 37.6], [1.13, 4.32, 35.44], [0.17, 2.4, 35.46], [0.17, 2.4, 33.37], [1.13, 4.32, 33.34], [1.13, 4.32, 31.22], [0.17, 2.4, 31.28], [0.15, 2.44, 29.17], [1.12, 4.32, 29.11], [1.07, 4.33, 27.06], [0.19, 2.38, 27.07], [1.13, 9.11, 37.43], [2.09, 1.44, 37.6], [2.09, 1.44, 35.44], [1.13, 9.11, 35.46], [1.13, 9.11, 33.37], [2.09, 1.44, 33.34], [2.09, 1.43, 31.22], [1.13, 9.11, 31.28], [1.09, 9.09, 29.17], [2.09, 1.44, 29.14], [2.08, 1.39, 27.19], [1.14, 9.12, 27.06], [7.84, 8.15, 37.43], [8.8, 0.48, 37.6], [8.8, 0.48, 35.44], [7.84, 8.15, 35.46], [7.84, 8.15, 33.37], [8.8, 0.48, 33.34], [8.81, 0.48, 31.21], [7.84, 8.15, 31.28], [7.83, 8.14, 29.17], [8.8, 0.49, 29.12], [8.8, 0.5, 27.1], [7.83, 8.15, 27.1]], "largest_force_eV_per_A": 0.033}, "notes_on_the_results": {"warnings": ["AgSbF₆'s bare levels, and so the dipole, are those of its partly filled plane, and may be far from a real surface's. So may the line-up, where the crystals hardly bond.", "The Fermi level has reached r²SCAN's own conduction band, whose carriers hold it back, so the barriers are less sure. The edges are read just behind the relaxed atoms.", "The joined cell has rearranged, moving an atom of F in AgSbF₆ by 1.5 Å, and another search could end elsewhere.", "The crystals have begun to react or mix, and the values include that. These atoms have lost at least half of their shortest bonds to their own crystal, and are bonded to the other: 4 F of AgSbF₆ (from Sb to Ti).", "AgSbF₆ relaxed to a volume 6% under that of the measured structure from which it started."]}, "run_times": ["structure search with the learned potential PET-MAD and D3 (248 atoms): 808 s on 16 vCPUs (AMD EPYC).", "r²SCAN+rVV10 potentials and edges of a bulk crystal in our DFT code (32 atoms): 9 s on 16 vCPUs (AMD EPYC).", "HSE06 band edges of a bulk crystal in our DFT code (32 atoms): 10 s on 60 vCPUs (AMD EPYC).", "r²SCAN+rVV10 relaxation of a slab in our DFT code, 3 runs (120 to 248 atoms): 86 to 835 s each on 16 vCPUs (AMD EPYC, Intel Xeon).", "r²SCAN+rVV10 single point of a slab in our DFT code (248 atoms): 1,110 s on 60 vCPUs (Intel Xeon).", "r²SCAN+rVV10 single point of a slab in our DFT code, 2 runs (120 to 128 atoms): 181 to 194 s each on 16 vCPUs (AMD EPYC, Intel Xeon)."]}